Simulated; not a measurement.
{"material": "amorphous Ge₃₄Sb₃₁Te₃₅", "family": "selector and phase-change alloys", "design": {"base": "Sb", "second": "Te", "second_percent": 35, "third": "Ge", "third_percent": 34, "fourth": null, "fourth_percent": 0}, "nominal_atomic_percent": {"Ge": 34.0, "Sb": 31.0, "Te": 35.0}, "method": "One cell of this glass, which learned potentials quenched from the melt and DFT then relaxed. One cell's values scatter about the glass's. The melts were cooled under a load, which was chosen to bring six trial glasses near their measured densities. So fast a quench leaves more disorder than a real glass has, and the composition may really crystallise or unmix. VASP then calculated the cells in r²SCAN+rVV10 at one k-point, without spin. A cell counts as relaxed if no force is over 0.15 eV/Å. A learned potential proposes how the ions follow a strain or a field, and directions in which it slides are pinned. That can leave one cell's modulus a fifth too high. The moduli are Voigt's averages, an upper bound. Neighbours are counted within 0.4 Å of the sum of their covalent radii but not across four-membered rings, and their means are over the atoms. The mean bond length averages each kind of bond's median. The formation energy is from the elements' crystals and molecules, whose runs had their own cutoff and k-meshes, with no correction. The electrons' responses are plain r²SCAN's. The spectrum is of independent electrons on a finer mesh, with the empty bands raised by HSE06's shift. Tauc's line is fitted where α is 100,000 to 400,000 per cm. The index is at 1550 nm, from that spectrum alone. The index leaves out the defects' absorption, below the Tauc gap or under 0.25 eV in r²SCAN. A nearly gapless cell's index can be a fifth from the others'.", "check_against_measurements": {"summary": "Against measurements on chalcogenide films and glasses, this method's mean error, and its root-mean-square error in a change, were: density 3% low and 4% (32 cases, and 1 with no value); Young's modulus 14% low and 20% (32 cases); index 7% high and 11% (18 cases); dielectric constant κ 4% high and 24% (8 cases, and 2 with no value); Tauc gap 22% low and 29% (27 cases). Over amorphous materials of all sorts, they were 1% high and 2% for 50 bond lengths, and 1% high and 13% for 53 coordination numbers. Between like materials the Tauc gap did no better than predicting no change. There were too few cases to judge dielectric constant κ. No formation energy or thermal conductivity was compared.", "properties": {"density": {"bar": "met", "least_change_taken_as_resolved": "10%"}, "Young's modulus": {"bar": "missed, with an error in a change of 20%, against a bar of 13% and 44% for predicting no change", "least_change_taken_as_resolved": "22%"}, "refractive index": {"bar": "missed, with an error in a change of 11%, against a bar of 3.5% and 22% for predicting no change", "least_change_taken_as_resolved": "13%"}, "mean bond length": {"bar": "missed, with an error in a change of 2.7% among films, against a bar of 2% and 22% for predicting no change", "least_change_taken_as_resolved": "4%"}, "mean coordination number": {"bar": "missed, with an error in a change of 13% (15% among films), against a bar of 10% and 69% for predicting no change", "least_change_taken_as_resolved": "17%"}}, "failed": {"Tauc gap, between like materials": "an error in a change of 29%, against a bar of 9% and 24% for predicting no change"}}, "atoms_in_the_cell": {"Ge": 33, "Sb": 30, "Te": 34}, "density_g_per_cm3": 5.636, "youngs_modulus_gpa": 28.927, "mean_coordination": 3.093, "mean_bond_length_angstrom": 2.722, "formation_energy_ev_per_atom": 0.073, "bulk_modulus_gpa": 22.127, "shear_modulus_gpa": 11.281, "failures": [], "structure_from_the_learned_potential": {"cubic_cell_side_angstrom": 14.444, "positions_angstrom": {"Ge": [[6.429, 0.075, 13.978], [7.615, 6.786, 6.333], [3.069, 2.334, 13.855], [11.454, 6.615, 2.427], [6.395, 9.134, 11.783], [3.63, 12.418, 1.301], [11.792, 5.88, 0.152], [13.452, 1.73, 9.077], [4.726, 1.082, 12.467], [5.916, 12.624, 10.494], [10.525, 2.948, 2.335], [2.911, 6.48, 1.897], [0.595, 5.601, 1.431], [9.804, 5.121, 3.406], [3.572, 13.132, 7.271], [6.243, 8.202, 9.552], [12.215, 12.758, 11.622], [3.196, 5.08, 10.971], [8.691, 14.268, 13.131], [5.012, 0.433, 10.095], [13.54, 14.387, 2.644], [10.025, 7.775, 8.852], [1.612, 11.969, 4.007], [11.487, 6.79, 7.137], [2.794, 0.393, 8.932], [13.394, 10.19, 2.506], [8.292, 12.611, 11.308], [6.105, 5.074, 13.536], [5.514, 7.506, 13.399], [0.775, 0.49, 10.757], [0.921, 2.404, 5.76], [6.592, 5.787, 9.579], [11.981, 3.46, 0.306]], "Sb": [[12.954, 10.396, 8.448], [3.762, 9.144, 6.176], [8.344, 11.331, 1.618], [3.727, 8.873, 9.078], [4.579, 0.052, 5.18], [11.727, 8.824, 10.556], [9.625, 9.188, 4.719], [2.003, 0.106, 0.777], [12.854, 5.775, 9.231], [2.434, 10.137, 0.443], [11.128, 0.691, 6.09], [2.684, 6.24, 8.513], [8.5, 4.073, 14.228], [8.337, 7.867, 0.708], [4.47, 10.938, 11.95], [11.699, 10.938, 13.527], [10.304, 13.67, 9.93], [10.66, 9.117, 2.015], [7.407, 5.72, 2.433], [7.99, 9.056, 7.747], [9.741, 6.43, 13.069], [9.009, 0.743, 2.756], [9.033, 2.214, 11.972], [5.84, 11.967, 14.391], [7.186, 14.063, 6.604], [5.588, 3.926, 11.187], [9.706, 5.065, 6.086], [1.693, 7.142, 5.831], [11.865, 2.707, 12.146], [10.31, 13.139, 0.556]], "Te": [[8.702, 10.216, 12.378], [5.715, 11.722, 8.032], [6.687, 7.898, 4.169], [8.867, 11.907, 4.352], [7.052, 1.43, 8.821], [12.451, 2.196, 4.052], [2.706, 13.705, 12.451], [3.338, 2.255, 7.13], [11.025, 2.542, 8.189], [1.489, 3.332, 11.972], [1.601, 0.434, 3.761], [4.626, 11.887, 3.666], [13.996, 6.924, 13.852], [1.525, 9.16, 2.956], [13.128, 12.199, 4.306], [8.385, 1.988, 5.244], [13.649, 6.082, 3.638], [0.411, 7.706, 9.596], [5.722, 5.195, 7.193], [4.298, 4.234, 0.849], [12.462, 8.844, 5.851], [13.065, 0.355, 13.087], [6.473, 1.467, 1.735], [14.442, 12.187, 10.439], [10.67, 11.99, 7.748], [1.808, 11.229, 6.656], [14.406, 3.004, 1.112], [14.106, 11.74, 0.406], [14.111, 0.217, 6.969], [9.171, 5.412, 9.676], [5.047, 8.898, 1.111], [3.063, 7.24, 12.512], [0.37, 3.919, 8.335], [3.175, 5.322, 4.327]]}}, "structure_relaxed_by_dft": {"cubic_cell_side_angstrom": 14.519, "positions_angstrom": {"Ge": [[6.426, 0.135, 13.99], [7.667, 6.841, 6.381], [2.963, 2.389, 13.822], [11.543, 6.599, 2.452], [6.37, 9.233, 11.819], [3.643, 12.531, 1.42], [11.895, 5.86, 0.179], [13.233, 1.658, 9.284], [4.713, 1.162, 12.497], [5.992, 12.74, 10.501], [10.583, 2.928, 2.338], [2.989, 6.451, 1.866], [0.641, 5.589, 1.509], [9.888, 5.09, 3.468], [3.66, 13.237, 7.315], [6.177, 8.239, 9.584], [12.342, 12.772, 11.644], [3.056, 5.276, 11.03], [8.696, 14.379, 13.133], [5.052, 0.459, 10.144], [13.764, 14.507, 2.657], [10.005, 7.826, 8.984], [1.71, 12.112, 3.922], [11.48, 6.757, 7.316], [2.819, 0.342, 9.032], [13.488, 10.176, 2.561], [8.364, 12.731, 11.281], [6.082, 5.178, 13.538], [5.497, 7.626, 13.485], [0.815, 0.415, 10.873], [0.794, 2.459, 6.019], [6.523, 5.814, 9.576], [12.098, 3.43, 0.352]], "Sb": [[13.08, 10.244, 8.526], [3.92, 9.272, 6.109], [8.334, 11.416, 1.476], [3.686, 8.91, 8.985], [4.727, 0.126, 5.253], [11.787, 8.773, 10.709], [9.62, 9.307, 4.764], [2.099, 0.208, 0.924], [12.829, 5.788, 9.496], [2.553, 10.134, 0.455], [11.198, 0.638, 6.057], [2.623, 6.25, 8.428], [8.51, 4.14, 14.225], [8.409, 7.839, 0.691], [4.492, 11.118, 11.976], [11.739, 10.927, 13.506], [10.478, 13.673, 9.926], [10.665, 9.071, 2.064], [7.493, 5.721, 2.458], [7.98, 9.091, 7.836], [9.859, 6.455, 13.126], [9.073, 0.689, 2.712], [9.127, 2.262, 12.003], [5.813, 12.116, 14.426], [7.318, 14.211, 6.664], [5.444, 4.033, 11.229], [9.69, 5.029, 6.187], [1.782, 7.292, 5.715], [11.99, 2.667, 12.266], [10.324, 13.248, 0.452]], "Te": [[8.708, 10.306, 12.326], [5.796, 11.796, 8.048], [6.878, 7.989, 4.162], [8.947, 12.027, 4.249], [7.084, 1.495, 8.887], [12.521, 2.174, 4.039], [2.716, 13.823, 12.598], [3.275, 2.265, 7.269], [10.913, 2.537, 8.107], [1.437, 3.352, 11.875], [1.657, 0.572, 3.881], [4.826, 12.069, 3.759], [14.113, 6.936, 14.017], [1.664, 9.289, 3.008], [13.333, 12.276, 4.292], [8.407, 2.041, 5.159], [13.723, 6.066, 3.703], [0.405, 7.6, 9.731], [5.713, 5.264, 7.144], [4.352, 4.198, 0.8], [12.59, 8.709, 5.967], [13.084, 0.262, 13.231], [6.525, 1.427, 1.739], [0.051, 12.197, 10.448], [10.826, 11.9, 7.813], [1.933, 11.315, 6.57], [0.043, 3.018, 1.094], [14.113, 11.673, 0.395], [14.045, 0.21, 7.096], [9.096, 5.412, 9.756], [5.082, 8.956, 1.174], [3.027, 7.496, 12.556], [0.215, 3.811, 8.589], [3.133, 5.27, 4.306]]}}, "run_times": ["melt and quench on a learned NEP in LAMMPS, and an anneal on PET-MAD-S 1.6, 6 runs (97 to 103 atoms): 1,307 to 1,435 s each on 4 vCPUs (AMD EPYC).", "r²SCAN+rVV10 relaxation in VASP, 6 runs (97 to 103 atoms): 510 to 1,214 s each on 16 vCPUs (AMD EPYC, Intel Xeon).", "r²SCAN response to a field in VASP, with no result, 3 runs: 50 to 110 s each on 16 vCPUs (AMD EPYC, Intel Xeon).", "r²SCAN+rVV10 elastic constants in VASP, 6 runs (97 to 103 atoms): 642 to 2,006 s each on 16 vCPUs (AMD EPYC, Intel Xeon).", "HSE06 levels in VASP, 4 runs (97 to 103 atoms): 181 to 300 s each on 16 vCPUs (AMD EPYC, Intel Xeon).", "r²SCAN optical spectrum in VASP, 4 runs (97 to 103 atoms): 396 to 591 s each on 16 vCPUs (AMD EPYC, Intel Xeon).", "r²SCAN response to a field in VASP (103 atoms): 4,363 s on 16 vCPUs (AMD EPYC).", "r²SCAN+rVV10 force constants in VASP (103 atoms): 591 s on 16 vCPUs (AMD EPYC)."]}